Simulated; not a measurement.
{"formula": "C4H4ON2S", "space_group": "P-1", "property": "refractive index and optical absorption", "method": {"name": "r²SCAN+rVV10 by independent particles, moved to HSE06's gap, without excitons, local fields, phonons or spin–orbit coupling", "program": "dft", "known_error": "In our tests on three crystals of molecules or rare-gas atoms the refractive index was 6 to 9% too high, partly because their relaxed cells are denser than the measured ones."}, "notes": ["Local fields, which are strong in a molecule or a molecular ion, would lower the index most along its bonds, and can halve the birefringence, though they hardly changed a carbonate's.", "The onsets rest on HSE06's gap, which is too narrow in such crystals, and leave out excitons, which lower a real edge and so take back much of that error, or reverse it. In our two tests, that gap lay 0.3 and 0.4 eV above the measured edge of absorption.", "Coordinates of k are in the reciprocal axes of the conventional cell.", "The remaining notes are on the crystal's structure and ground state.", "In a crystal of molecules, the gap in r²SCAN+rVV10 was typically 35 to 45% narrower than by G₀W₀ in our tests."], "values": {"refractive_index_at_long_wavelengths": 1.9, "electronic_permittivity": 3.6, "refractive_index_at_589_nm": 1.97, "refractive_index_at_589_nm_by_polarisation": {"at 38° from a": 1.58, "at 34° from b": 1.99, "at 39° from c": 2.26}, "birefringence_at_long_wavelengths": 0.589, "birefringence_at_589_nm": 0.677, "abbe_number": 17, "onset_of_direct_absorption_at_1_per_μm_eV": 4.13, "onset_above_band_gap_eV": 0.14, "onset_of_direct_absorption_at_10_per_μm_eV": 4.25, "direct_absorption_at_589_nm_per_μm": 0, "efficiency_of_an_ideal_solar_cell_0.5_μm_thick_by_direct_absorption_percent": 0.0}, "structure": {"cell": {"a": 4.211, "b": 5.929, "c": 10.444, "alpha": 105.77, "beta": 94.18, "gamma": 92.48}, "sites": [["C", "2i", 0.0635, 0.3559, 0.1992], ["C", "2i", 0.1354, 0.6779, 0.3974], ["C", "2i", 0.2102, 0.4484, 0.3231], ["C", "2i", 0.2173, 0.3011, 0.7947], ["H", "2i", 0.1015, 0.1822, 0.1376], ["H", "2i", 0.1427, 0.0471, 0.6149], ["H", "2i", 0.2631, 0.6014, 0.9494], ["H", "2i", 0.3781, 0.3529, 0.3682], ["O", "2i", 0.2478, 0.781, 0.5121], ["N", "2i", 0.0832, 0.2122, 0.6684], ["N", "2i", 0.1435, 0.5213, 0.8575], ["S", "2i", 0.4551, 0.1468, 0.8708]], "relaxed_in": "r²SCAN+rVV10", "starting_structure": "a measured one from the Crystallography Open Database"}, "ground_state": {"method": "r²SCAN+rVV10", "program": "dft", "energy_above_hull_meV_per_atom": 139, "magnetic_order": "none"}, "notes_on_the_results": {"notes": ["Every transition is moved up by 0.84 eV, which makes the least direct gap 4.13 eV, as in HSE06. The band gap in HSE06 is 3.99 eV, and without phonons nothing is absorbed between the two.", "The transition across r²SCAN+rVV10's least direct gap, at a point near k = (−0.4, 0.39, 0.14), is weak: its Kane energy 2|p|²/m is 0.28 eV, as a mean over polarisations. The first transition at that point whose mean Kane energy is 1 eV or more lies 0.51 eV higher.", "Some polarisation reaches 1 per μm at 4.13 eV, and at 4.26 eV all of them do, a spread of 0.14 eV. The first polarisation lies at 45° from b and the last at 35° from a, 90° apart.", "Up to 11 eV, the mean ε₂, smoothed by 0.1 eV, has peaks of 5.3 at 4.7 eV, 4.1 at 6.0 eV, 2.6 at 7.3 eV and 2.9 at 9.0 eV.", "The remaining notes are on the crystal's structure and ground state.", "Another structure of this formula, a measured one (COD 4506048) in space group P2_1/c, made of separate C₄H₄ON₂S molecules whose atoms are bonded differently, lies 7 meV per atom below the crystal."]}, "run_times": {"this_property": ["HSE06 single point with band energies (24 atoms, 24 k-points, bands at 6 k-points): 16 s on 16 vCPUs (AMD EPYC).", "r²SCAN+rVV10 single point with independent-particle optics (24 atoms, 80 k-points, 40-point k-mesh for the optics, 102 bands, k·p interpolation between the k-points): 22 s on 16 vCPUs (AMD EPYC).", "r²SCAN+rVV10 single point with independent-particle optics (24 atoms, 80 k-points, 1 k-point for the optics, 35 empty bands): 15 s on 16 vCPUs (AMD EPYC).", "Together these used 14 vCPU-minutes."]}}